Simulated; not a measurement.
{"formula": "Nd(SO4)(OH)", "space_group": "P2_1/c", "property": "point defect", "of": {"defect": "V on Nd's site"}, "method": {"name": "r²SCAN supercell at one k-point, searched from several starting structures in PBEsol, corrected for its size, and set against HSE06's band edges", "program": "VASP 6.6.1, with our DFT code for the band edges and the permittivity, and pydefect 0.10.1 for the correction", "known_error": "Twenty-nine levels of Ti to Cu, nearly all in tetrahedral semiconductors, were 0.2 eV from measured ones on average, but both in gaps of over 3.5 eV were 0.8 too high; formation energies were 0.5 eV off for Schottky and Frenkel pairs, nearly all in halides, and a like calculation of neutral oxygen vacancies was 0.8 eV off."}, "notes": ["Charges from +2 to −2 were calculated, in a supercell of 128 atoms whose images lie 9.6 Å apart. There, at one mean-value k-point, away from Γ, VASP relaxed 30 defect structures with PBEsol, and then, with r²SCAN, the best at each charge that the defect held. A relaxation stops, often at its first step in the second functional, once it is predicted to gain under 4 meV more in the first or 8 meV in the second, and that gain is counted. One that runs out of steps may have up to 50 meV left. The size correction (after Kumagai and Oba) uses a static permittivity of 7.7 to 10.5 by axis.", "Only the nearest neighbours are listed, so longer bonds may be left out.", "The remaining notes are on the crystal's structure and ground state.", "Nd is calculated as trivalent, with its 4f electrons held in the core, so their moment and levels are left out. Its PAW file is pslibrary's, regenerated with an added f projector that was set by agreement with VASP.", "The gap in r²SCAN is usually too narrow, but the 4f levels that are left out, above all Pr's and Tb's, can really lie inside a wide gap, and make the real one narrower still."], "caution": "Some of these results are doubtful; see the notes after them.", "structure": {"cell": {"a": 4.491, "b": 12.491, "c": 7.043, "beta": 111.34}, "sites": [["Nd", "4e", 0.1642, 0.0644, 0.3019], ["H", "4e", 0.2101, 0.6543, 0.9742], ["S", "4e", 0.4052, 0.1455, 0.8869], ["O", "4e", 0.198, 0.0687, 0.9488], ["O", "4e", 0.2278, 0.2455, 0.8185], ["O", "4e", 0.2363, 0.5852, 0.0413], ["O", "4e", 0.3014, 0.6654, 0.4386], ["O", "4e", 0.4717, 0.0963, 0.7157]], "relaxed_in": "r²SCAN", "starting_structure": "a measured one from the Crystallography Open Database"}, "values": {"stable_charges": null, "transition_levels": null, "formation_energy_with_fermi_level_at_valence_band_top_eV": null, "formation_energy_with_fermi_level_in_mid_gap_eV": null}, "ground_state": {"method": "r²SCAN", "program": "our DFT code", "energy_above_hull_meV_per_atom": 0, "magnetic_order_without_4f_moments": "none"}, "notes_on_the_results": {"notes": ["The band edges are HSE06's, by our DFT code, 7.4 eV apart. Aligned by the mean electrostatic potential, HSE06's valence-band top lies 0.83 eV below r²SCAN's, and its conduction-band bottom 0.35 eV above r²SCAN's, whose gap is 6.21 eV with the supercell's settings. The 4f electrons of Nd are held in the core, so any band edge, level or trapping that they would bring is left out. Unless it is said below, a deep level stays put while those edges move, so its depth changes by that edge's shift.", "The defect's levels aren't settled, since the perfect crystal itself may gain by the distortion that the defect sets off.", "What follows is what came out all the same, and none of it is settled. As the Fermi level rises through the gap, the defect's charge goes from +2 to +1, then 0, then −1, then −2. (+2/+1) lies 1.37 eV above the valence-band top and 6.02 eV below the conduction-band bottom. (+1/0) lies 2.28 eV above the valence-band top and 5.10 eV below the conduction-band bottom. (0/−1) lies 3.97 eV above the valence-band top and 3.42 eV below the conduction-band bottom. (−1/−2) lies 7.31 eV above the valence-band top and 0.07 eV below the conduction-band bottom. But one of the defect's orbitals is on the border between those that move with their band edge and those that don't, which leaves its level (−1/−2) unsettled.", "At a charge of +2, it has 6 O at 1.59 to 2.13 Å, where Nd had 9 O at 2.39 to 2.76 Å and 1 H at 2.90 Å (of which 1 H is now 3.44 Å away and 3 O are now 3.04 to 3.41 Å away), and lies 0.7 Å off the site, and one O atom has moved 1.9 Å towards the defect's site. At a charge of +1, with one unpaired electron and 87% of the atoms' spin on one V, it has 5 O at 1.60 to 2.08 Å, where Nd had 9 O at 2.39 to 2.76 Å and 1 H at 2.90 Å (of which 1 H is now 3.49 Å away and 4 O are now 3.01 to 3.18 Å away), and lies 0.6 Å off the site, and 3 O atoms have moved 1.6 to 1.9 Å off their sites. At a charge of 0, with two unpaired electrons and 96% of the atoms' spin on one V, it has 5 O at 1.93 to 2.13 Å and 1 H at 2.47 Å, where Nd had 9 O at 2.39 to 2.76 Å and 1 H at 2.90 Å (of which 4 O are now 2.99 to 3.61 Å away), and lies 1.0 Å off the site, and one H atom has moved 0.9 Å towards the defect's site. At a charge of −1, with three unpaired electrons and 98% of the atoms' spin on one V, it has 5 O at 2.11 to 2.29 Å and 2 H at 2.56 Å, where Nd had 9 O at 2.39 to 2.76 Å and 1 H at 2.90 Å (of which 4 O are now 2.91 to 3.43 Å away), and lies 0.8 Å off the site. At a charge of −2, with four unpaired electrons and 89% of the atoms' spin on one V, it has 6 O at 2.15 to 2.55 Å, where Nd had 9 O at 2.39 to 2.76 Å and 1 H at 2.90 Å (of which 1 H is now 3.15 Å away and 3 O are now 3.19 to 3.44 Å away), and lies 0.6 Å off the site.", "Formation energy, not settled: 2.38 eV with the Fermi level in mid-gap (−1.28 eV at the valence-band top and −1.12 eV at the conduction-band bottom), under the conditions of growth that favour the defect most, with chemical potentials, counted from the elements at 0 K, of −4.52 eV for V and −7.85 eV for Nd, in equilibrium with H₂ gas at 1000 K and 1 bar, solid Nd₂(SO₄)₃ from the Materials Project, solid Nd₂(SO₄)₃·8H₂O from the Materials Project and solid NdVO₄ from the Materials Project. Where the energy is below zero, the defect would form until it had moved the Fermi level.", "At a charge of −1 the defect can capture a hole from the valence-band top, which frees 3.97 eV. Its luminescence isn't settled, since its levels aren't, so these numbers are only for information. The atoms then move, by 3.3 amu^½ Å in mass-weighted distance, and give 1.29 eV to phonons, so the emission peaks at 2.67 eV. Of that relaxation, 0.37 eV is the correction for the cell's size, mostly for the ions' polarisation beyond it. The motion and its forces are only those within the cell. By the forces that set off that motion, the phonons' mean energy is 73 meV, and so the Huang–Rhys factor is 18. That makes the band 0.72 eV wide at half its height in the cold, and 0.77 eV at 300 K. The two states' parabolas cross 1.4 eV up, which is the classical barrier to capture without light. Any error in HSE06's gap passes into these energies.", "At a charge of −2 at least one starting structure didn't settle, or rearranged the whole cell, and is left out. Where V has a partly filled d or f shell, its levels are less sure, since r²SCAN misplaces such a shell. That near the conduction-band bottom, and at so high a charge, (−1/−2) may not lie in the gap at all, given the error of the correction for the cell's size."]}, "run_times": {"this_property": ["Our DFT code, r²SCAN single point (32 atoms, 24 k-points): 28 s on 4 vCPUs (Intel Xeon).", "Our DFT code, HSE06 single point with band energies (32 atoms, 12 k-points, bands at 4 k-points): 2.2 min on 16 vCPUs (Intel Xeon).", "Our DFT code, r²SCAN single point with band energies (32 atoms, 56 k-points, bands at 4 k-points): 10 s on 16 vCPUs (Intel Xeon).", "Our DFT code, r²SCAN DFPT Γ-point phonons, permittivity and Born charges with their ground state (32 atoms, 24 k-points): 18 min on 16 vCPUs (Intel Xeon).", "pydefect, finite-size charge corrections, 28 runs: 2 to 4 s each on 4 vCPUs, summing to 80 s.", "Its runs, timed or not, include those on the perfect crystal, and any on an element, but not those behind its hull of competing phases."]}}